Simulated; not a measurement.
{"formula": "LaMg2Ir2", "space_group": "I4/mmm", "property": "relaxed structure and formation energy", "method": {"name": "r²SCAN", "program": "our DFT code", "known_error": "On alloys and other crystals with few anions or none in our tests, it missed measured formation enthalpies by 0.05 eV per atom and volumes by 1.5% on average. Its competing phases and elements may have used any of our builds. Put on one zero, their energies agreed within 0.13 meV per atom in nine of ten, but about one magnetic run in fifty ended in another state."}, "notes": ["A learned potential took the relaxation's first steps, and DFT finished it. No distortion of lower symmetry was looked for, except any that an order of spins or orbitals brings, so the crystal may be unstable against one.", "The values with spin–orbit coupling rest on a further run, with no atom moved. All the others leave it out. In our tests on six compounds, our DFT code and VASP differed by 0.01 eV per atom on average in the coupling's effect on the formation energy.", "The hull is built from a list of measured and predicted phases of these elements, in the same method. Most of those were relaxed by a learned potential and then loosely by DFT, which in a few left the potential's cell as it was.", "In our tests the cohesive energies of 22 transition metals missed by 0.4 eV per atom on average, and a compound carries its elements' errors in proportion.", "The states at the Fermi level are averaged over about 0.1 eV.", "The formation energy is relative to double hcp La, hcp Mg and fcc Ir.", "Our list of phases has no other structure of this formula, so none was compared."], "values": {"formation_energy_eV_per_atom": -0.522, "energy_above_hull_meV_per_atom": 49, "cohesive_energy_eV_per_atom": 4.84, "band_gap_eV": 0.0, "states_at_fermi_level_per_eV_per_atom": 0.4, "unenhanced_sommerfeld_coefficient_mJ_per_K2_per_mol_of_atoms": 0.93, "density_g_per_cm3": 9.18, "volume_Å3_per_atom": 20.69, "magnetic_order": "none", "formation_energy_with_spin_orbit_eV_per_atom": -0.497, "band_gap_with_spin_orbit_eV": 0.0, "states_at_fermi_level_with_spin_orbit_per_eV_per_atom": 0.49, "dimensions_of_bonding": 3, "is_polar": false, "nearest_neighbours_Å": {"Ir–Ir": 2.48, "Mg–Ir": 2.7, "La–Ir": 3.22}, "neighbours": {"La": "8 Ir at 3.22 Å and 8 Mg at 3.60 Å", "Mg": "4 Ir at 2.70 Å, 4 Mg at 2.97 Å and 4 La at 3.60 Å [distorted cuboctahedron]", "Ir": "1 Ir at 2.48 Å, 4 Mg at 2.70 Å and 4 La at 3.22 Å"}, "lowest_mixture_of_other_formulas": [{"formula": "Mg3Ir", "space_group": "P6_3cm", "share_of_atoms": 0.4, "formation_energy_eV_per_atom": -0.35, "structure_is_from": "the Materials Project"}, {"formula": "LaIr2", "space_group": "Fd-3m", "share_of_atoms": 0.3, "formation_energy_eV_per_atom": -0.781, "structure_is_from": "the Materials Project"}, {"formula": "LaMgIr", "space_group": "Pnma", "share_of_atoms": 0.3, "formation_energy_eV_per_atom": -0.655, "structure_is_from": "Alexandria"}], "energy_above_that_mixture_meV_per_atom": 49}, "structure": {"cell": {"a": 4.203, "c": 11.716}, "sites": [["La", "2a", 0, 0, 0], ["Mg", "4d", 0, 0.5, 0.25], ["Ir", "4e", 0, 0, 0.3942]], "relaxed_in": "r²SCAN", "before_relaxation": {"source": "a calculated one from the Alexandria database", "space_group": "I4/mmm", "cell": {"a": 4.21, "c": 11.854}, "sites": [["La", "2a", 0, 0, 0], ["Mg", "4d", 0, 0.5, 0.25], ["Ir", "4e", 0, 0, 0.3945]]}}, "notes_on_the_results": {"notes": ["No lower state came from starting with parallel spins."]}, "run_times": {"relaxation_and_ground_state": ["The learned potential PET-MAD, first guess at the structure, which DFT may not use (5 atoms): 10 s on 4 vCPUs (Intel Xeon).", "Our DFT code, r²SCAN single point, 5 runs (5 atoms): from 7 s (288 k-points, light settings) to 8 s (864 k-points) on 4 vCPUs (AMD EPYC), summing to 38 s.", "Our DFT code, r²SCAN relaxation (5 atoms, 400 k-points, 4 steps): 11 s on 4 vCPUs (AMD EPYC).", "Our DFT code, r²SCAN single point with band energies (5 atoms, 512 k-points, bands at 184 k-points): 21 s on 4 vCPUs (AMD EPYC).", "Our DFT code, r²SCAN single point with density of states (5 atoms, 243 k-points, 1,944-point k-mesh for the density of states): 12 s on 4 vCPUs (AMD EPYC).", "Our DFT code, r²SCAN+SOC single point with density of states (5 atoms, 243 k-points, 1,944-point k-mesh for the density of states): 12 s on 16 vCPUs (AMD EPYC).", "Together these used 9.3 vCPU-minutes."]}}